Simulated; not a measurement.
{"formula": "Cu3Ti(PO4)4", "space_group": "Pm", "property": "refractive index and optical absorption", "method": {"name": "r²SCAN by independent particles, moved to HSE06's gap, without excitons, local fields, phonons or spin–orbit coupling", "program": "dft", "known_error": "We have no test on magnets, and in our tests on 54 other crystals with direct gaps over 1.2 eV, it missed the refractive index measured below the gap by 3% on average."}, "notes": ["HSE06 can hold up moments and open a false gap in a compound of more than divalent copper that is really a metal.", "The onsets share the error of HSE06's gap. In our tests on nine magnetic oxides of copper, HSE06's gap was always wider than the measured one, by 1.4 eV on average.", "The remaining notes are on the crystal's structure and ground state.", "r²SCAN can choose the wrong magnetic order, or give one to a crystal that really has none."], "caution": "Some of these results are doubtful; see the notes after them.", "structure": {"cell": {"a": 5.028, "b": 5.958, "c": 9.848, "beta": 91.3}, "sites": [["Cu", "1a", 0, 0, 0], ["Cu", "1a", 0.2621, 0, 0.4893], ["Cu", "1b", 0.5032, 0.5, 0.8809], ["Ti", "1b", 0.8541, 0.5, 0.4059], ["P", "1a", 0.436, 0, 0.8011], ["P", "1a", 0.8276, 0, 0.292], ["P", "1b", 0.3029, 0.5, 0.583], ["P", "1b", 0.9503, 0.5, 0.0775], ["O", "1a", 0.1285, 0, 0.3124], ["O", "1a", 0.1364, 0, 0.829], ["O", "1a", 0.4683, 0, 0.648], ["O", "1a", 0.7641, 0, 0.1388], ["O", "1b", 0.2683, 0.5, 0.7355], ["O", "1b", 0.5942, 0.5, 0.5475], ["O", "1b", 0.6481, 0.5, 0.0543], ["O", "1b", 1.0004, 0.5, 0.2338], ["O", "2c", 0.0916, 0.2991, 0.0141], ["O", "2c", 0.1385, 0.3088, 0.5122], ["O", "2c", 0.585, 0.1999, 0.8678], ["O", "2c", 0.6992, 0.2085, 0.36]], "relaxed_in": "r²SCAN", "starting_structure": "a calculated one from the Materials Project"}, "values": {"refractive_index_at_long_wavelengths": 2.29, "electronic_permittivity": 5.24, "refractive_index_at_589_nm": 2.26, "refractive_index_at_589_nm_by_polarisation": {"at 35° from c": 1.64, "at 33° from a": 2.04, "along b": 2.93}, "birefringence_at_long_wavelengths": 0.692, "birefringence_at_589_nm": 1.299, "abbe_number": null, "onset_of_direct_absorption_at_1_per_μm_eV": 1.61, "onset_above_band_gap_eV": 0.12, "onset_of_direct_absorption_at_10_per_μm_eV": 1.69, "direct_absorption_at_589_nm_per_μm": 9.9, "efficiency_of_an_ideal_solar_cell_0.5_μm_thick_by_direct_absorption_percent": 27.3}, "ground_state": {"method": "r²SCAN", "program": "dft", "energy_above_hull_meV_per_atom": 75, "magnetic_order": "antiferromagnetic"}, "notes_on_the_results": {"notes": ["Every transition is moved up by 1.18 eV, which makes the least direct gap 1.61 eV, as in HSE06. The band gap in HSE06 is 1.49 eV, and without phonons nothing is absorbed between the two.", "The transition across r²SCAN's least direct gap is weak: its Kane energy 2|p|²/m is 0.01 eV, as a mean over polarisations. No transition at that point up to 3.0 eV higher has a mean Kane energy of 1 eV. But absorption is strong just above that gap, so the transition across the least direct gap doesn't describe the edge.", "The polarisations' onsets lie close together: their spread, from where one reaches 1 per μm to where all do, is 0.07 eV.", "Up to 9 eV, the mean ε₂, smoothed, has 5 peaks, of which the lowest in energy and the most prominent are 5.9 at 1.8 eV, 4.3 at 2.4 eV, 2.8 at 4.5 eV and 1.9 at 5.7 eV.", "Light of 589 nm lies above the direct gap, so the index there is the real part of a complex one, which we haven't tested and which can change fast with the wavelength. The mean index doesn't rise from 656 nm to 486, where it is 2.24 and 2.17, so it has no Abbe number.", "Sunlight (AM1.5G) offers 29.3 mA/cm² above the band gap of 1.49 eV, of which a film 500 nm thick on a mirror, with no reflection at its front, absorbs 25.0 by direct transitions. With only the radiative loss of a perfect absorber with that gap, a film's efficiency would be 27.3%. That is as uncertain as the absorption near the edge.", "The shift exceeds the gap that it corrects, so the strength of the absorption near the edge is uncertain. Where that absorption is strong, the index is uncertain too, even at long wavelengths. In a magnet one shift for all transitions is crude, and those within an ion's own shell, which colour many such crystals, are missing.", "The remaining notes are on the crystal's structure and ground state.", "Without a U, the gap in r²SCAN of a compound with moments on an open d shell can be several times too narrow."]}, "run_times": {"this_property": ["HSE06 single point with band energies (48 atoms, 16 k-points, bands at 5 k-points, spin-polarised): 2.5 min on 32 vCPUs (AMD EPYC).", "r²SCAN single point with independent-particle optics, 2 runs (48 atoms, 64 k-points, spin-polarised): 2.3 min (1 k-point for the optics, 64 empty bands) and 4.2 h (142 empty bands) on 16 vCPUs (AMD EPYC).", "Together these used 68 vCPU-hours."]}}